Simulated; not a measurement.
{"step": "HCOO* → CO2* + H*", "face": "Cu(111)", "about": "Part of a network of reactions for the thermal atomic layer deposition of Cu on itself. The slab was cut from the crystal at rev-vdW-DF2's lattice (a = 3.608 Å), and is 6.2 Å thick, with its lowest 50% of atoms held. In rev-vdW-DF2's tests of this slab with Cl, CO and an adatom, a finer k-mesh than the energies' moved an energy of adsorption by up to 0.02 eV (1.4%), a wider cell (where the site was the same) by 0.03 eV (2.2%), and more held layers by 0.04 eV (3.0%), where the percentages are of those energies' mean size.", "method": "Plane-wave PAW DFT in our DFT code. rev-vdW-DF2 made the structures and vibrations, from starts that learned potentials proposed, and r²SCAN+rVV10, optB88-vdW and RPBE are single points on those structures. optB88-vdW is close kin to rev-vdW-DF2, so their agreement shows little, and RPBE has no dispersion, so it binds large fragments too weakly. A star marks what is adsorbed. Each fragment is alone in its cell on a clean face, where a film that grows is crowded and rough. Energies are electronic, with no zero-point energy unless they say so. The slab is Cu64, with its lowest 32 atoms held, in a cell of 0.90 nm² by 22.5 Å, with a dipole correction. Its k-mesh is 2×2 shifted for structures and 4×4 shifted for energies, which are extrapolated from a Gaussian smearing of 0.2 eV. Each energy had a search for lower electronic states. rev-vdW-DF2's also tested for a magnet, and the other methods have spin only where it found one. Wavenumbers are with the slab held still, so by the reduced mass the stretch of a bond to one of its atoms is too low, by up to about half where that atom is much the lighter. Reactants and products are each at their lowest found, and apart, from runs that aren't among those timed here. Atoms count as bonded within 1.22 times the sum of their covalent radii plus 0.1 Å, and hollows of different stacking aren't told apart.", "search": "The learned potential PET-MAD began 18 scans and 40 guesses with the bonds half made, and refined the lowest, which it also tried at 24 other places. Another learned potential climbed from 32 copies of the lowest tops. DFT tried 1 of the lowest paths, and a lower one may exist. Moves between sites and conformers are taken to be faster than the step. One calculator jumped between all these structures, which is the likely cause of any warning on its trajectory's energy.", "known_errors": ["Against 15 barriers of small molecules on Ru, Rh, Ir and NiAl, derived from measurements (three are those of functionals that match molecular beams, one of them RPBE), the mean absolute error was 0.41 eV (46% of the mean size) in rev-vdW-DF2, 0.50 (55%) in r²SCAN+rVV10, 0.35 (39%) in optB88-vdW and 0.16 (18%) in RPBE. On average rev-vdW-DF2 put the 7 from the gas 0.56 eV (77%) too low, the 5 splittings on the surface 0.29 eV (31%) too low and the 3 recombinations 0.28 eV (22%) too high. In rev-vdW-DF2, 29 differences between them of over 0.2 eV (0.87 on average) were 58% off, and 86% had the right sign. So rev-vdW-DF2 missed our pass mark (0.2 eV and 25%, with differences under 50% off and 85% right in sign). RPBE met it. Trends between faces are barely tested. No measured case had a halogen, a precursor or a large ligand, or was on Mo or a silicide.", "A random 162 steps were searched again on PET-MAD alone, about three times as hard and from another seed. In rev-vdW-DF2 its top was over 0.1 eV lower (about 14% of a typical barrier) in 24, and that much higher in 11. Only 10 of the lower ones were converged saddles that lead to the products, and those were at most 0.5 eV lower.", "As a test of the program alone, VASP made r²SCAN+rVV10 single points on the same structures for 1099 steps of smaller fragments without spin. Its barriers differed from our DFT code's by a mean 0.004 eV (0.6% of their mean size), and by at most 0.03."], "outcome": "The top is a saddle that was converged on DFT's forces, with a negative curvature along its mode. DFT relaxations from its two sides gave the structures before and after it. Those could stop at 0.05 eV/Å, so either may be a shelf and no true minimum.", "top_above_the_reactants_eV": {"rev-vdW-DF2": 1.09, "r²SCAN+rVV10": 1.17, "optB88-vdW": 1.14, "RPBE": 0.97, "range": "0.20 eV, 18% of their mean size (0.08 eV without RPBE)"}, "reaction_energy_eV": {"rev-vdW-DF2": 0.26, "r²SCAN+rVV10": 0.37, "optB88-vdW": 0.3, "RPBE": -0.15, "range": "0.52 eV, 193% of their mean size (0.11 eV without RPBE)", "signs": "differ, but only by RPBE's"}, "rates": {"about": "By transition-state theory, at kT/h over the highest in free energy of the top and the two sides, with no tunnelling, diffusion or count of equivalent paths. Where two fragments meet, a constant is per site, and is to be multiplied by both coverages. The adsorbate's atoms vibrate harmonically on a rigid slab, with imaginary modes and those under 50 cm⁻¹ raised to that, which understates the entropy of what is loosely bound.", "°C": [200, 300, 400], "forward": {"rev-vdW-DF2_zero_point_change_to_the_top_eV": -0.18, "rev-vdW-DF2_prefactor_over_the_top_at_300_°C_per_s": "2.3e+13", "log10_rate_constant_per_s": {"rev-vdW-DF2": [3.5, 5.3, 6.6], "r²SCAN+rVV10": [2.7, 4.6, 6.0], "optB88-vdW": [3.0, 4.9, 6.2], "RPBE": [4.9, 6.4, 7.6], "range": [2.2, 1.8, 1.6], "range_without_RPBE": [0.8, 0.7, 0.6]}}, "backward": {"rev-vdW-DF2_zero_point_change_to_the_top_eV": -0.05, "rev-vdW-DF2_prefactor_over_the_top_at_300_°C_per_s": "3.8e+11", "log10_rate_constant_per_s": {"rev-vdW-DF2": [3.2, 4.7, 5.7], "r²SCAN+rVV10": [3.6, 5.0, 6.0], "optB88-vdW": [3.2, 4.6, 5.7], "RPBE": [0.2, 2.2, 3.6], "range": [3.4, 2.8, 2.4], "range_without_RPBE": [0.4, 0.4, 0.3]}}}, "in_rev-vdW-DF2": {"apart": {"HCOO*": "O to 1 Cu (×2)", "H*": "H to 3 Cu", "CO2*": "no bond to the slab"}, "along_the_path": {"before": {"eV_against_the_top_on_the_structures_mesh": -0.96, "parting_C2–H3_Å": 1.11, "bonded": "O to 1 Cu (×2)"}, "top": {"eV_against_the_top_on_the_structures_mesh": 0.0, "parting_C2–H3_Å": 1.47, "bonded": "H to 2 Cu; O to 1 Cu"}, "after": {"eV_against_the_top_on_the_structures_mesh": -0.81, "parting_C2–H3_Å": 3.32, "bonded": "H to 3 Cu"}}, "at_the_top": {"bonds_to_the_slab_Å": {"H3–Cu(s)": [1.82, 1.82], "O4–Cu(s)": [2.08]}, "own_bonds_Å": {"O1–C2": 1.19, "C2–O4": 1.24}, "bader_charge_e": -0.52, "bader_charges_e": {"O1": -1.07, "C2": 1.84, "H3": -0.17, "O4": -1.13}, "work_function_eV": {"clean": 5.02, "with_it": 5.65}, "d_band_centre_of_the_bonded_atoms_when_clean_eV": -2.44, "largest_move_of_a_slab_atom_Å": 0.11, "wavenumbers_cm-1": "527i 25 77 83 191 253 419 811 828 1038 1279 1924", "structure_Å": "O1 0.00 0.00 3.47; C2 -0.60 0.35 2.51; H3 0.14 -0.08 1.31; O4 -1.62 0.94 2.13; Cu(s) -0.55 -1.14 0.01; Cu(s) 0.72 1.06 0.01; Cu(s) -1.93 1.12 0.08"}}, "run_times": ["a search for a fragment's poses with the learned potential PET-MAD (68 atoms): 289 s on 16 vCPUs (Intel Xeon).", "a search for a step's saddles with the learned potential PET-MAD (68 atoms): 539 s on 16 vCPUs (AMD EPYC).", "rev-vdW-DF2 search for a saddle and its ends in our DFT code, with the learned potential PET-MAD choosing the steps (68 atoms): 1,247 s on 16 vCPUs (Intel Xeon).", "rev-vdW-DF2 relaxation of a slab in our DFT code (64 atoms): 33 s on 16 vCPUs (AMD EPYC).", "rev-vdW-DF2 single point on a slab in our DFT code, with a search for lower electronic states, 3 runs (64 to 68 atoms): 61 to 339 s each on 16 vCPUs (AMD EPYC, Intel Xeon).", "r²SCAN+rVV10 single point on a slab in our DFT code, with a search for lower electronic states, 2 runs (64 to 68 atoms): 156 to 325 s each on 16 vCPUs (AMD EPYC, Intel Xeon).", "optB88-vdW single point on a slab in our DFT code, with a search for lower electronic states, 2 runs (64 to 68 atoms): 51 to 98 s each on 16 vCPUs (AMD EPYC, Intel Xeon).", "RPBE single point on a slab in our DFT code, with a search for lower electronic states, 2 runs (64 to 68 atoms): 42 to 47 s each on 16 vCPUs (AMD EPYC).", "searches for saddles and their ends with a learned potential, and not DFT (68 atoms): 25 s on one shared H100.", "rev-vdW-DF2 force constants of an adsorbate by finite differences in our DFT code (68 atoms): 784 s on 16 vCPUs (Intel Xeon)."]}